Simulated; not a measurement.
{"formula": "Rb2AgTaS4", "space_group": "Fddd", "property": "electronic permittivity and Born charges", "method": {"name": "HSE06 perturbation theory, with the ions held, on the structure from r²SCAN+rVV10", "program": "dft", "known_error": "In our tests of HSE06 on 19 crystals without moments, the electronic permittivity was typically 2% from the measured one, and at worst 35% too low."}, "notes": ["The indices and the reflectance, at normal incidence, hold well below the gap and above the vibrations, and the polarisability is by Clausius and Mossotti's relation. A single permittivity is a mean over directions, and the single index and the reflectance follow from the mean electronic permittivity. The principal indices are listed lowest first, and the birefringence is their spread.", "Tensors have x along a and y in the plane of a and b, and a Born tensor is that of the atom at its site's listed position, with a row for each direction of the field.", "The structure's stability wasn't tested in HSE06.", "The values leave out spin–orbit coupling.", "The remaining notes are on the crystal's structure and ground state.", "r²SCAN+rVV10 puts Cu's and Ag's filled d levels too high, so such a compound's gap is typically 0.6 to 1.1 eV too narrow, and can close."], "values": {"electronic_permittivity": 3.75, "refractive_index": 1.94, "principal_refractive_indices": [1.838, 1.878, 2.086], "birefringence": 0.247, "reflectance_below_the_gap": 0.102, "electronic_polarisability_Å3_per_formula_unit": 26.5, "electronic_permittivity_tensor": [[4.35, 0, 0], [0, 3.53, 0], [0, 0, 3.38]], "born_charges_e": [{"site": "Rb", "mean": 1.28, "tensor": [[1.18, 0.02, 0], [0.08, 1.34, 0], [0, 0, 1.3]]}, {"site": "Ag", "mean": 0.43, "tensor": [[0.4, 0, 0], [0, 0.44, 0], [0, 0, 0.46]]}, {"site": "Ta", "mean": 2.48, "tensor": [[3.66, 0, 0], [0, 2.11, 0], [0, 0, 1.67]]}, {"site": "S", "mean": -1.37, "tensor": [[-1.6, 0.76, -0.63], [0.4, -1.31, 0.67], [-0.28, 0.57, -1.18]]}]}, "structure": {"origin_choice": 2, "cell": {"a": 5.923, "b": 13.451, "c": 23.282}, "sites": [["Rb", "16g", 0.125, 0.125, 0.4443], ["Ag", "8a", 0.125, 0.125, 0.125], ["Ta", "8b", 0.125, 0.125, 0.625], ["S", "32h", 0.09, 0.274, 0.9322]], "relaxed_in": "r²SCAN+rVV10", "starting_structure": "a measured one from the Crystallography Open Database"}, "ground_state": {"method": "r²SCAN+rVV10", "program": "dft", "energy_above_hull_meV_per_atom": 0, "magnetic_order": "none"}, "run_times": {"this_property": ["HSE06 single point (16 atoms, 12 k-points): 18 s on 16 vCPUs (AMD EPYC).", "HSE06 DFPT permittivity and Born charges with their ground state (16 atoms, 12 k-points, further k-points of its own for the field's response): 48 s on 32 vCPUs (AMD EPYC).", "Together these used 30 vCPU-minutes."]}}